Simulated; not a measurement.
{"material": "A free film of non-polar orthorhombic (Pbcn) HfO2 with (101) faces, 8 layers of cations thick, at its crystal's own lattice, bare", "series": ["A free film of HfO2, about 1.5 nm thick, at its crystal's own lattice, bare. What changes is the phase and its face.", "A free film of HfO2 with faces that come from the fluorite cube's {110}, 8 layers of cations thick, at its crystal's own lattice, bare. What changes is the phase and its face.", "A free film of a compound in the phase non-polar orthorhombic (Pbcn) with (101) faces, 8 layers of cations thick, at its crystal's own lattice, bare. What changes is the compound.", "A free film of non-polar orthorhombic (Pbcn) HfO2 with (101) faces, at its crystal's own lattice, bare. What changes is the thickness.", "A free film of non-polar orthorhombic (Pbcn) HfO2 with (101) faces, 8 layers of cations thick, at its crystal's own lattice, with both faces ended alike. What changes is the ending."], "method": "Plane-wave PAW DFT in VASP 6.6.1, with static nuclei and a 600 eV cutoff, on a neutral periodic film of Hf16O32 with 14 Å of vacuum and a dipole correction. It was cut from the crystal's r²SCAN+rVV10 structure (indexed on a cell of 4.899, 5.708 and 5.204 Å at 90.0°, 90.0° and 90.0°), with a face of 5.708 × 7.148 Å at 90.0°. Energies are on a 2×1 k-mesh that is shifted off Γ. Levels are on a 2×2 one with Γ, which can miss a band's edge, and so are HSE06's energies, as differences from r²SCAN+rVV10's. One-shot HSE06 is HSE06's energy and levels on r²SCAN+rVV10's orbitals, without self-consistency. There is no vibrational energy, substrate or electrode. The learned potential PET-MAD, with an electrostatic term of ours, relaxed 605 arrangements of a face on 2 cuts of the crystal, with the inside held, and then 41 whole films. It also relaxed 10 starts made from the forms that like films take at another thickness or strain, in a smaller cell or in a like compound. With steps from PET-MAD, r²SCAN+rVV10 relaxed 3 structures, and this is the lowest that keeps the phase. The others ended +0.15 and -0.66 eV from it. No larger cell was searched, and no other phase unless this film or a like one fell into it. Every atom was free, with no symmetry. The other functionals' values are single points on that structure and on its crystal's. By our own marks, a film keeps its phase if at most a twentieth of its middle layers' bonds break, as few are new, and as vectors they lie within 0.35 Å of the crystal's on average. A bond that moves by over 1.2 Å counts as broken.", "known_errors": ["r²SCAN+rVV10's bare surface energies, as means over Wulff shapes, against 17 measured on oxides, nearly all by calorimetry on powders: 28% off on average (our mark is 25%), and 7 are too large in size; the changes between them are 79% off (mark 50%), and 37 of 49 go the right way. This missed our marks. The measurements disagree too: monoclinic ZrO2 has 3.45 J/m² by its heat of solution (Radha et al., 2009), and 1.93 by that of adsorbing water (Drazin and Castro, 2015).", "r²SCAN+rVV10's shifts of the outer atoms, against 18 from diffraction on TiO2, Al2O3, MgO and ZnO: 64% off on average (our mark is 40%), and 12 are too large in size; 16 of 18 have the right sign. This missed our marks.", "The crystals' ionisation energies in HSE06, one-shot or self-consistent, against 9 from photoemission on oxides and GaN: 7% off on average (our mark is 10%), and 3 are too large in size; the changes between them are 71% off (mark 50%), and 24 of 27 go the right way. This missed our marks.", "A search with twice the effort, from another seed, found a lower form, by over 0.02 J/m², in 0 of 40 bare films that keep their phase. The largest gain was 0.00 J/m², or 0% of their mean surface energy.", "The records give the forms so found, but a film with no such start may have missed as much.", "In PBEsol, Quantum ESPRESSO's energies for each area differ from VASP's by 1.1% on average, in 82 of our bare films.", "On average over the 348 of our bare HfO2 films that had both, one-shot HSE06 differs from self-consistent HSE06 by 0.3% in the energy for each area, +0.05 eV (+0.6%) in the ionisation energy and +0.13 eV (+2.5%) in the gap.", "Another code, our DFT code, with its own PAW files, puts the polar, antipolar and tetragonal crystals' r²SCAN+rVV10 energies over the monoclinic's within 2.1 meV per cation of VASP's, and within 3.5%."], "doubts": ["Some of these results are doubtful; see the notes after them."], "thickness_at_the_crystal's_density_nm": 1.43, "r²SCAN+rVV10_phase": "Of the 66 bonds that its middle has as cut, it has broken 2, and it has made 2 new. As vectors they lie 0.25 Å from the crystal's. The coordination there is 5.8. So it keeps its phase. It is only metastable, as another film that was found lies 0.66 eV a cell (42 meV per cation) lower in r²SCAN+rVV10, at the same lattice. Of the 66 bonds that that one's middle has as cut, it has broken 10, and it has made 18 new. As vectors they lie 0.73 Å from the crystal's. The coordination there is 6.0. So it has left its phase, as it was cut. Of the compound's crystals that we calculated, each turned and strained to fit, the nearest to its middle is tetragonal (P4₂/nmc), with the atoms a root-mean-square 0.32 Å off, and the next is cubic P-43m (the rhombohedral R3m phase before any strain), at 0.39 Å. That is no close fit.", "energies": {"about": "The film's energy over that of its crystal, for the area of its two faces, so it's their mean.", "surface_energy_J_per_m2": {"r²SCAN+rVV10": 1.932, "r²SCAN": 1.728, "PBEsol": 1.569, "LDA": 1.771, "one-shot HSE06": 1.64, "HSE06": 1.636, "spread_as_percent_of_the_main_value": 19}, "the_compound's_usual_phase": "monoclinic (P2₁/c)", "the_film's_energy_over_that_phase's_crystal_meV_per_cation": {"r²SCAN+rVV10": 735.5, "r²SCAN": 642.7, "PBEsol": 632.7, "LDA": 748.7, "one-shot HSE06": 587.4, "HSE06": 586.4}, "its_own_crystal's_part_of_that_meV_per_cation": {"r²SCAN+rVV10": 120.4, "r²SCAN": 92.7, "PBEsol": 133.1, "LDA": 184.9, "one-shot HSE06": 65.4, "HSE06": 65.5}}, "r²SCAN+rVV10_stress": {"about": "The film's stress beyond its crystal's, as the mean of its two faces. It's positive where a face would shrink, and x is along the cell's first axis.", "surface_stress_N_per_m": {"xx": 3.35, "yy": 5.8, "xy": -0.06}}, "levels_eV": {"the_top's_vacuum_over_the_bottom's": {"r²SCAN+rVV10": 0.0, "r²SCAN": 0.0, "PBEsol": 0.0, "LDA": 0.0, "HSE06": 0.0}, "about_the_edges": "Against the vacuum beside each face. The film's own edges are its last filled and first empty levels, wherever in the film they lie. The crystal's edges are those of the bulk, placed by the mean potential at the middle layers' cations, so they leave out surface states and confinement.", "the_film's_own_edges": {"r²SCAN+rVV10": {"top": {"ionisation_energy": 6.82, "electron_affinity": 2.36}, "bottom": {"ionisation_energy": 6.82, "electron_affinity": 2.36}, "gap": 4.46}, "one-shot HSE06": {"top": {"ionisation_energy": 7.56, "electron_affinity": 1.99}, "bottom": {"ionisation_energy": 7.56, "electron_affinity": 1.99}, "gap": 5.57}, "HSE06": {"top": {"ionisation_energy": 7.5, "electron_affinity": 2.09}, "bottom": {"ionisation_energy": 7.5, "electron_affinity": 2.09}, "gap": 5.41}}, "the_crystal's_edges": {"r²SCAN+rVV10": {"top": {"ionisation_energy": 7.21, "electron_affinity": 1.83}, "bottom": {"ionisation_energy": 7.21, "electron_affinity": 1.83}, "gap": 5.38}, "one-shot HSE06": {"top": {"ionisation_energy": 7.95, "electron_affinity": 1.36}, "bottom": {"ionisation_energy": 7.94, "electron_affinity": 1.35}, "gap": 6.59}, "HSE06": {"top": {"ionisation_energy": 7.92, "electron_affinity": 1.44}, "bottom": {"ionisation_energy": 7.91, "electron_affinity": 1.44}, "gap": 6.48}}}, "r²SCAN+rVV10_structure": {"about": "Coordinations are Hoppe's effective ones, with their weighted bond lengths. An anion's charge is Bader's, with its hydrogens'. A face's anions are those down to 1.2 Å under its outer layer of cations.", "space_group_within_0.05_A": "P-1", "its_cut_leaves_two_like_faces": true, "the_crystal": {"coordination": 5.9, "bond_A": 2.081, "bader_charge_e": 2.67, "anions": ["8 O on 3 cations at 2.09 Å, -1.33 e"]}, "layers_of_cations_from_the_top": {"coordination": [5.1, 5.4, 5.7, 5.9, 5.9, 5.7, 5.4, 5.1], "bond_A": [2.08, 2.097, 2.072, 2.079, 2.079, 2.072, 2.097, 2.08], "bader_charge_e": [2.61, 2.64, 2.65, 2.66, 2.66, 2.65, 2.64, 2.61]}, "spacings_between_them_A": [1.154, 2.128, 1.634, 1.91, 1.634, 2.127, 1.155], "their_changes_from_the_crystal's_percent": [-35.3, 19.3, -8.4, 7.1, -8.4, 19.2, -35.2], "each_face's_anions_and_any_foreign_ones_inside": {"top": ["2 O on 2 cations at 2.01 Å, -1.26 e", "3 O on 3 cations at 2.12 Å, -1.32 e"], "bottom": ["2 O on 2 cations at 2.01 Å, -1.26 e", "3 O on 3 cations at 2.12 Å, -1.32 e"]}, "cell_A": [[5.708, 0.0, 0.0], [0.0, 7.148, 0.0], [0.0, 0.0, 27.1]], "fractional_positions": {"O": "0.8896 0.3103 0.7417; 0.4421 0.4600 0.7306; 0.0114 0.7873 0.7294; 0.5742 0.8352 0.7193; 0.1668 0.0776 0.6836; 0.6329 0.1584 0.6675; 0.0802 0.5459 0.6593; 0.5924 0.5511 0.6503; 0.8889 0.8659 0.6174; 0.3993 0.8745 0.6077; 0.3843 0.2708 0.5941; 0.8887 0.3072 0.5844; 0.1170 0.5931 0.5479; 0.6134 0.6250 0.5383; 0.5932 0.0176 0.5239; 0.0901 0.0315 0.5213; 0.8990 0.3343 0.4786; 0.3959 0.3484 0.4761; 0.3758 0.7409 0.4617; 0.8722 0.7728 0.4520; 0.1005 0.0586 0.4155; 0.6049 0.0951 0.4059; 0.5898 0.4914 0.3923; 0.1001 0.5000 0.3826; 0.3967 0.8150 0.3497; 0.9090 0.8199 0.3407; 0.3566 0.2077 0.3324; 0.8229 0.2881 0.3164; 0.4155 0.5308 0.2807; 0.9781 0.5785 0.2706; 0.5472 0.9061 0.2694; 0.0998 0.0556 0.2583", "Hf": "0.8488 0.0499 0.7168; 0.7705 0.5618 0.7165; 0.2870 0.7980 0.6776; 0.3305 0.3328 0.6704; 0.8315 0.5981 0.5957; 0.6818 0.0809 0.5954; 0.1758 0.3079 0.5356; 0.3215 0.8188 0.5349; 0.6677 0.5471 0.4651; 0.8133 0.0580 0.4644; 0.3073 0.2850 0.4046; 0.1577 0.7679 0.4043; 0.6589 0.0330 0.3295; 0.7027 0.5676 0.3224; 0.2191 0.8040 0.2835; 0.1408 0.3160 0.2832"}}, "notes_on_the_results": {"doubts": ["Any faces with which it leaves its phase are passed over, so its faces needn't be those that it has at other thicknesses.", "No barrier towards the lower film was calculated, so this one may only rest on a shoulder on the way there."]}, "run_times": ["a crystal's r²SCAN+rVV10 relaxation in VASP, with steps from PET-MAD, 3 runs (12 to 24 atoms): 415 to 482 s each on 16 vCPUs (AMD EPYC).", "a search of the faces with the learned potential PET-MAD, 3 runs (48 atoms): 111 to 563 s each on 16 vCPUs (AMD EPYC, Intel Xeon).", "a film's r²SCAN+rVV10 relaxation in VASP, with steps from PET-MAD, 3 runs (48 atoms): 471 to 615 s each on 16 vCPUs (AMD EPYC, Intel Xeon).", "relaxations with the learned potential PET-MAD, 2 runs (48 atoms): 44 to 90 s each on 8 vCPUs (AMD EPYC).", "a film's single points in VASP, in r²SCAN+rVV10, r²SCAN, PBEsol and the LDA, with Bader's charges by critic2 (48 atoms): 636 s on 16 vCPUs (AMD EPYC).", "a film's one-shot HSE06 single point in VASP, after one in r²SCAN+rVV10 (48 atoms): 971 s on 16 vCPUs (AMD EPYC).", "a film's HSE06 single point in VASP, after one in r²SCAN+rVV10 (48 atoms): 5,325 s on 32 vCPUs (Intel Xeon).", "a crystal's single points in VASP, in r²SCAN+rVV10, r²SCAN, PBEsol and the LDA, with Bader's charges by critic2 (12 atoms): 142 s on 8 vCPUs (Intel Xeon).", "a crystal's one-shot HSE06 single point in VASP, after one in r²SCAN+rVV10, 3 runs (12 atoms): 134 to 192 s each on 8 vCPUs (AMD EPYC, Intel Xeon).", "a crystal's HSE06 single point in VASP, after one in r²SCAN+rVV10, 3 runs (12 atoms): 583 to 905 s each on 32 vCPUs (AMD EPYC, Intel Xeon).", "a crystal's single points in VASP, in r²SCAN+rVV10, r²SCAN, PBEsol and the LDA, with Bader's charges by critic2, 2 runs (12 atoms): 176 to 228 s each on 16 vCPUs (AMD EPYC).", "a crystal's r²SCAN+rVV10 relaxation in VASP, with steps from PET-MAD, 6 runs (12 atoms): 264 to 519 s each on 8 vCPUs (AMD EPYC)."]}